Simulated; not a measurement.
{"material": "amorphous SiO₂/largely crystalline HfO₂ with an oxide layer of 75% Sr and 25% Al", "family": "dipole layers between amorphous silica and largely crystalline hafnia", "design": {"dopant": "Al", "codopant": "Sr", "share": 75}, "added_cations_1e14_per_cm2": {"Al": 1.81, "Sr": 5.44}, "method": "Learned potentials made this structure. NEP89 quenched the two films, and PET-MAD relaxed them, and then, with every mass set to 25 u, melted the middle of the stack at 5000 K, held it at 3200 K for 4.5 ps, cooled it to 1400 K in 9 ps and then to 100 K, and relaxed it. r²SCAN at 500 eV (PAW, Γ point, dipole correction) then relaxed it for up to 12 steps, towards 0.12 eV/Å. Atoms tagged 0 stayed where the potentials put them, and those tagged 2 moved as one body. The undoped stacks' and crystalline oxides' values were calculated beforehand in the DFT code, with the same PAW files. A threshold shift is the vacuum step of a blank, which is the same stack with a layer of HfO₂, less this stack's.", "check_against_measurements": "This method missed its check: for six elements, differences between mean shifts were 0.32 V off, where 0.25 was allowed and predicting no change gives 0.44. That supports a large change's direction, and not its size. The other quantities are unchecked. Measured with Al alone, in other stacks: +40 mV for each 10¹⁴/cm² (Suarez-Segovia et al., IEEE Electron Device Letters), and +0.12 V for 0.56 nm of its oxide (Zheng et al., IEEE Transactions on Electron Devices, 2022). Measured with Sr alone, in other stacks: the most negative of five caps of unknown dose (Kirsch et al., Applied Physics Letters, 2008), whose shifts were 0.25 to 0.6 V in size (Sivasubramani et al., VLSI Symposium 2007).", "limits": "There is no silicon channel, gate metal or fixed charge, and the layer was put at the interface by hand. The potentials have no explicit long-range electrostatics. PET-MAD's energies favour large dipoles more than r²SCAN's do, so it probably exaggerates differences between layers. The slab's free faces can set its gap. The melt's height is fixed by an assumed volume for each oxide, which the added thickness mostly repeats.", "note": "This is one small glass. Its step scatters from glass to glass by 0.6 to 1.2 V, depending on the layer, so only the mean of many is a prediction. A state's shares are as the DFT code divides it among the atoms, and another division would give other shares.", "zero_of_the_shifts": "The blank only adds HfO₂ to HfO₂, which should shift nothing, yet its vacuum step lies 0.26 ± 0.05 V from that of the stack with no layer, for an unknown cause. So the zero of these shifts is unsure by about that much, and those from the blank were mostly more negative than the measured ones.", "threshold_shift_of_all_cells_V": {"mean": -0.864, "standard_error": 0.083, "cells": 128, "mean_from_the_stack_with_no_layer": -0.599}, "r2SCAN": {"vacuum_step_hafnia_less_silica_eV": -0.287, "slab_gap_eV": 3.849, "highest_filled_state_shares": {"Si": 0.0, "O": 0.95, "Hf": 0.05, "Sr": 0.0, "Al": 0.0}, "lowest_empty_state_shares": {"Si": 0.31, "O": 0.62, "Hf": 0.01, "Sr": 0.06, "Al": 0.0}, "threshold_shift_V": -1.566, "largest_force_left_eV_per_angstrom": 0.11, "dopants": {"Al": {"effective_coordination_number": 4.26, "oxygen_bond_angstrom": 1.799, "share_of_its_oxygens_on_Si": 0.33, "share_of_its_oxygens_on_Hf": 0.78}, "Sr": {"effective_coordination_number": 5.04, "oxygen_bond_angstrom": 2.549, "share_of_its_oxygens_on_Si": 0.5, "share_of_its_oxygens_on_Hf": 0.67}}, "Si_O_Si_bridges": 42, "oxygens_on_one_Si": 12, "O_O_bonds": 0}, "structure_from_the_learned_potentials": {"cell_angstrom": [10.5, 10.5, 29.0], "elements": "Si Si Si O O O O O Si O O O O O O O O O Si O Si O O O Si O O O O O Si O Si O O Si Si O Si Si Si O O O Si O O O Si O O Si O Si Si O O O O O O O O Si O O O Si Si O Si Si Hf O O Hf Hf O Hf O O O O O O Hf O Hf O Hf Hf O O Hf Hf O O O O Hf O O Hf O O O O Hf Hf Hf O Hf O O O O O Hf O O O O O Hf O Hf Hf O Hf O O O Hf O Hf O O O O O Hf O O O Sr O Sr Al O O Sr O Sr Sr O O O O Al Sr O", "tags": "10100011001001011011010010101011010110001111011001101101000110010101100012212221222112122222121212221112112111221111212111212122111122222121112111111111111111111", "positions_angstrom": [[2.893, 8.611, 12.796], [5.356, 6.507, 5.916], [5.236, 2.489, 9.092], [4.18, 5.397, 5.755], [1.628, 4.806, 5.683], [1.114, 8.47, 7.85], [4.835, 4.149, 9.33], [5.596, 7.963, 9.774], [8.049, 5.33, 6.128], [6.78, 2.412, 8.581], [6.293, 10.033, 11.271], [6.089, 2.103, 6.064], [2.906, 4.525, 7.979], [10.013, 0.578, 12.231], [0.042, 10.028, 6.051], [9.34, 1.62, 9.971], [4.01, 8.806, 11.634], [6.75, 5.894, 5.323], [3.58, 5.35, 9.146], [8.348, 8.871, 15.17], [1.043, 8.726, 6.258], [5.113, 1.203, 13.056], [2.514, 9.02, 5.699], [9.442, 9.755, 8.384], [0.386, 1.897, 9.481], [4.476, 9.098, 7.602], [1.948, 7.336, 12.303], [7.927, 3.803, 6.636], [7.007, 5.116, 16.269], [8.487, 1.21, 6.833], [10.184, 4.286, 10.72], [1.857, 9.919, 12.62], [0.017, 8.71, 9.008], [5.908, 3.648, 14.318], [3.513, 2.834, 6.042], [0.85, 10.421, 11.477], [9.041, 1.741, 11.564], [0.571, 7.324, 5.597], [4.574, 1.642, 6.415], [4.758, 7.742, 8.436], [9.322, 8.125, 16.215], [0.692, 3.464, 9.733], [5.204, 1.888, 10.58], [8.531, 3.36, 15.106], [0.358, 5.767, 6.036], [1.4, 1.113, 10.498], [0.505, 9.201, 10.47], [5.62, 6.753, 7.499], [9.351, 6.058, 8.562], [0.492, 5.424, 11.519], [9.062, 4.96, 9.752], [4.083, 9.208, 6.021], [3.064, 5.486, 10.667], [7.285, 4.385, 14.823], [9.804, 0.37, 7.255], [9.676, 7.39, 9.388], [4.896, 7.964, 5.297], [0.142, 5.61, 7.657], [4.504, 1.344, 8.02], [7.504, 1.686, 11.961], [6.325, 7.533, 12.241], [0.369, 1.413, 7.96], [4.37, 0.25, 5.598], [5.579, 8.57, 11.298], [9.456, 5.36, 5.301], [7.56, 5.442, 13.648], [3.315, 7.041, 8.602], [2.043, 5.763, 11.952], [5.989, 1.05, 11.749], [8.207, 6.273, 7.448], [3.06, 4.377, 6.356], [7.349, 2.369, 7.045], [8.311, 1.554, 16.237], [9.94, 5.166, 23.647], [6.444, 7.973, 23.702], [8.304, 3.416, 19.674], [1.194, 9.124, 23.271], [9.942, 10.416, 23.648], [8.191, 3.873, 23.276], [4.502, 4.377, 17.862], [1.192, 7.654, 21.881], [1.19, 5.13, 21.689], [2.941, 5.166, 23.643], [2.552, 3.722, 19.296], [4.927, 9.698, 18.27], [2.942, 1.29, 22.173], [8.212, 5.309, 18.806], [8.194, 9.123, 23.276], [6.439, 2.723, 23.703], [6.441, 1.287, 22.178], [1.191, 3.874, 23.271], [8.19, 2.402, 21.889], [10.212, 1.092, 15.75], [2.943, 6.54, 22.173], [7.959, 0.034, 19.486], [4.7, 10.379, 21.69], [6.321, 6.571, 20.009], [2.943, 7.976, 23.698], [4.697, 5.13, 21.691], [4.692, 3.874, 23.273], [4.35, 1.858, 17.953], [6.827, 8.896, 19.697], [1.427, 5.426, 19.58], [8.193, 7.653, 21.887], [9.618, 1.534, 20.046], [10.179, 6.685, 20.086], [8.191, 5.127, 21.693], [3.073, 3.321, 16.873], [1.047, 2.106, 19.412], [6.188, 5.42, 18.083], [4.694, 7.654, 21.885], [9.94, 1.288, 22.176], [3.044, 6.468, 20.107], [1.617, 2.02, 17.465], [5.144, 7.122, 17.761], [6.307, 3.904, 19.575], [8.191, 10.378, 21.693], [3.222, 0.131, 18.273], [6.441, 5.164, 23.65], [9.44, 9.054, 19.639], [8.422, 7.533, 17.475], [1.184, 6.744, 18.072], [1.19, 10.379, 21.689], [8.244, 7.338, 19.488], [9.945, 7.975, 23.699], [4.79, 8.082, 19.468], [4.696, 9.124, 23.274], [1.19, 2.403, 21.882], [0.788, 8.527, 19.047], [3.462, 8.305, 14.228], [3.605, 2.448, 15.184], [6.606, 1.459, 20.065], [6.443, 6.537, 22.177], [4.692, 2.404, 21.883], [9.941, 6.539, 22.174], [6.442, 10.414, 23.652], [2.943, 10.416, 23.641], [9.649, 3.25, 11.895], [2.94, 2.726, 23.697], [6.468, 1.16, 15.499], [4.559, 2.936, 19.561], [0.068, 8.973, 16.942], [9.942, 2.725, 23.7], [8.375, 2.747, 17.838], [9.692, 4.928, 16.866], [7.988, 0.05, 17.532], [5.311, 5.298, 12.594], [5.237, 2.03, 14.596], [2.459, 10.1, 16.536], [1.705, 4.503, 16.083], [1.33, 2.984, 14.169], [10.059, 6.921, 15.384], [2.055, 7.128, 15.807], [6.163, 9.238, 16.276], [2.617, 4.851, 13.112], [2.942, 1.388, 20.066], [2.79, 8.906, 19.387], [0.95, 0.09, 18.652], [0.805, 0.193, 16.79], [8.638, 7.448, 13.212], [10.446, 3.886, 19.326]]}, "structure_after_r2SCAN": {"cell_angstrom": [10.5, 10.5, 29.0], "elements": "Si Si Si O O O O O Si O O O O O O O O O Si O Si O O O Si O O O O O Si O Si O O Si Si O Si Si Si O O O Si O O O Si O O Si O Si Si O O O O O O O O Si O O O Si Si O Si Si Hf O O Hf Hf O Hf O O O O O O Hf O Hf O Hf Hf O O Hf Hf O O O O Hf O O Hf O O O O Hf Hf Hf O Hf O O O O O Hf O O O O O Hf O Hf Hf O Hf O O O Hf O Hf O O O O O Hf O O O Sr O Sr Al O O Sr O Sr Sr O O O O Al Sr O", "tags": "10100011001001011011010010101011010110001111011001101101000110010101100012212221222112122222121212221112112111221111212111212122111122222121112111111111111111111", "positions_angstrom": [[2.892, 8.573, 12.65], [5.356, 6.507, 5.916], [5.234, 2.515, 9.085], [4.18, 5.397, 5.755], [1.628, 4.806, 5.683], [1.114, 8.47, 7.85], [4.856, 4.162, 9.252], [5.622, 7.952, 9.756], [8.049, 5.33, 6.128], [6.78, 2.412, 8.581], [6.286, 10.102, 11.12], [6.089, 2.103, 6.064], [2.906, 4.525, 7.979], [10.034, 0.61, 12.239], [0.042, 10.028, 6.051], [9.342, 1.596, 9.972], [3.992, 8.895, 11.509], [6.75, 5.894, 5.323], [3.596, 5.332, 9.147], [8.322, 8.873, 15.04], [1.043, 8.726, 6.258], [5.096, 1.125, 13.019], [2.514, 9.02, 5.699], [9.442, 9.755, 8.384], [0.383, 1.89, 9.485], [4.476, 9.098, 7.602], [1.92, 7.377, 12.07], [7.927, 3.803, 6.636], [6.961, 5.04, 16.18], [8.487, 1.21, 6.833], [10.143, 4.279, 10.686], [1.857, 9.889, 12.616], [0.017, 8.71, 9.008], [5.87, 3.657, 14.197], [3.513, 2.834, 6.042], [0.853, 10.433, 11.481], [9.027, 1.74, 11.561], [0.571, 7.324, 5.597], [4.574, 1.642, 6.415], [4.758, 7.742, 8.436], [9.284, 8.119, 16.089], [0.666, 3.462, 9.714], [5.179, 1.94, 10.574], [8.526, 3.352, 14.947], [0.358, 5.767, 6.036], [1.411, 1.117, 10.495], [0.485, 9.231, 10.462], [5.62, 6.753, 7.499], [9.351, 6.058, 8.562], [0.429, 5.447, 11.452], [9.021, 4.943, 9.716], [4.083, 9.208, 6.021], [3.009, 5.405, 10.64], [7.258, 4.361, 14.711], [9.804, 0.37, 7.255], [9.685, 7.386, 9.387], [4.896, 7.964, 5.297], [0.142, 5.61, 7.657], [4.504, 1.344, 8.02], [7.495, 1.68, 11.956], [6.291, 7.697, 12.282], [0.369, 1.413, 7.96], [4.37, 0.25, 5.598], [5.578, 8.65, 11.238], [9.456, 5.36, 5.301], [7.481, 5.529, 13.639], [3.315, 7.041, 8.602], [1.976, 5.774, 11.882], [5.971, 1.079, 11.706], [8.207, 6.273, 7.448], [3.06, 4.377, 6.356], [7.349, 2.369, 7.045], [8.277, 1.559, 16.126], [9.897, 5.103, 23.498], [6.4, 7.91, 23.553], [8.298, 3.396, 19.564], [1.151, 9.061, 23.122], [9.899, 10.353, 23.499], [8.148, 3.811, 23.127], [4.499, 4.295, 17.754], [1.149, 7.591, 21.732], [1.147, 5.067, 21.54], [2.898, 5.104, 23.493], [2.518, 3.649, 19.123], [4.868, 9.627, 18.099], [2.899, 1.228, 22.023], [8.182, 5.285, 18.694], [8.151, 9.06, 23.126], [6.396, 2.661, 23.554], [6.398, 1.224, 22.029], [1.148, 3.811, 23.122], [8.146, 2.34, 21.74], [10.186, 1.088, 15.636], [2.9, 6.478, 22.024], [7.919, -0.004, 19.344], [4.657, 10.317, 21.541], [6.276, 6.532, 19.866], [2.9, 7.914, 23.549], [4.654, 5.068, 21.542], [4.649, 3.811, 23.124], [4.318, 1.784, 17.811], [6.788, 8.859, 19.521], [1.396, 5.36, 19.426], [8.15, 7.59, 21.738], [9.574, 1.484, 19.901], [10.14, 6.644, 19.946], [8.148, 5.064, 21.543], [3.03, 3.29, 16.803], [1.016, 2.046, 19.281], [6.146, 5.366, 17.991], [4.652, 7.592, 21.735], [9.897, 1.225, 22.026], [2.995, 6.409, 19.96], [1.602, 1.923, 17.328], [5.083, 7.05, 17.62], [6.298, 3.849, 19.469], [8.148, 10.315, 21.544], [3.174, 0.072, 18.127], [6.398, 5.101, 23.501], [9.392, 9.021, 19.5], [8.394, 7.492, 17.331], [1.133, 6.729, 17.96], [1.147, 10.317, 21.54], [8.21, 7.306, 19.349], [9.902, 7.913, 23.55], [4.751, 8.036, 19.316], [4.653, 9.061, 23.124], [1.147, 2.34, 21.732], [0.759, 8.482, 18.981], [3.527, 8.046, 14.003], [3.55, 2.476, 15.072], [6.519, 1.388, 19.914], [6.4, 6.475, 22.027], [4.65, 2.342, 21.734], [9.898, 6.476, 22.025], [6.399, 10.351, 23.502], [2.9, 10.354, 23.492], [9.623, 3.257, 11.868], [2.897, 2.664, 23.548], [6.422, 1.198, 15.417], [4.586, 2.828, 19.432], [0.017, 8.953, 16.824], [9.899, 2.663, 23.551], [8.341, 2.741, 17.712], [9.626, 4.958, 16.76], [7.961, 0.027, 17.388], [5.034, 5.793, 13.162], [5.188, 2.055, 14.504], [2.398, 10.0, 16.389], [1.641, 4.484, 16.072], [1.176, 2.99, 14.185], [10.032, 6.927, 15.244], [1.962, 7.18, 15.735], [6.159, 9.264, 16.138], [2.468, 4.963, 13.146], [2.907, 1.323, 19.919], [2.761, 8.867, 19.278], [0.913, 0.032, 18.535], [0.759, 0.154, 16.673], [8.626, 7.449, 13.105], [10.416, 3.836, 19.19]]}, "run_times": ["melt and quench of 2 cells with the learned potential PET-MAD, 64 runs (161 atoms): 2,512 to 5,317 s each on 4 vCPUs (AMD EPYC, Intel Xeon).", "r²SCAN relaxation, 128 runs (161 atoms): 124 to 1,238 s each on 16 vCPUs (AMD EPYC, Intel Xeon).", "HSE06 single point, 4 runs (161 atoms): 548 to 778 s each on 16 vCPUs (AMD EPYC, Intel Xeon)."]}